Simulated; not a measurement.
{"what": "the Si 2p and O 1s XPS lines at a defect", "defect": "a vacancy of O", "place": "0.3 Å into the Si from interface 1, squeezed Si(001) under SiO₂", "stack": "SiO₂ on squeezed Si(001)", "series": ["XPS lines: the vacancy at site 208 in a stack of SiO₂ on Si(001) (model 3), and in stacks of the same bonding, by the stack's biaxial strain"], "model": "The clean cell has 208 atoms and is 10.7 × 10.7 Å in the plane. It repeats 18 Å of Si and 12 Å of amorphous SiO₂, with no vacuum. In the plane the Si is squeezed by 1.5% from r²SCAN's lattice constant (a = 5.444 Å), and the oxide with it. The film is one small, fully bonded network of about 2.2 g/cm³, which stands in for the glass. The channel's atoms with one, two and three bonds to O number 2, 5 and 2 at interface 1, and 2, 5 and 0 at interface 2. The cell has the bonds of a model of SiO₂ on Si(001). That is one of 48 networks that were annealed by switching bonds under a model of springs, with six H atoms on chosen sorts of site. The learned potential PET-MAD relaxed the lowest, and r²SCAN chose among eight for a low energy, a clean gap, a small field in the channel and a usual density. The cell was aged until 47 anneals and pushes with PET-MAD proposed nothing that r²SCAN put 0.01 eV lower. r²SCAN then relaxed its atoms and its period. A real interface has many local structures, and this is only one. The disorder of so small a cell leaves a built-in field of about 0.5 V/nm in the film, in HSE06, which shifts its levels with depth.", "method": "XPS binding energies by ΔSCF in VASP 6.6.1, with plane waves to 420 eV and PAW potentials, in the screened hybrid HSE06, the meta-GGA r²SCAN and the GGA PBEsol, each self-consistent. A binding energy is the total energy with one core electron taken from one atom, less the ground state's, with the atoms held. The valence electrons relax about the hole. The hole is spherical and has no spin, and the other core electrons are frozen, so there are no multiplets, spin–orbit splittings, satellites or widths. The structures were relaxed beforehand in our DFT code's HSE06. The runs have the one k-point (¼, ¼, ¼). The electron leaves the cell, and the hole's periodic images are removed by this study's own solution of Komsa and Pasquarello's model, with the layers' calculated optical permittivities. That leaves a lone hole at its nearest interface, with the thick layer on each side going on for ever, and with any layer of under 8.5 Å between them as it is. No layer has free carriers. The defect has the lowest form that a search found near its site, from starts that were built by rule or proposed by learned potentials. It's named as it was built, and its bonds show what it became. Only a few of the added and near atoms have a hole. Most near ones were picked for a bond to an added atom or for the largest change of their potential in our DFT code, so they aren't typical. Each charge has the spin that a search for lower electronic states found in our DFT code, and keeps it with the hole. Of the charges that stayed at the defect, those given are up to three that HSE06 has lowest as the Fermi level crosses the gap of Si, with the one at its top, and the neutral one of a bare O vacancy. None under −4 was tried, and those over +4 only for some impurities and added protons. The defect's own images are removed by that model too, with static permittivities, and its cell is lined up with the clean stack at the far atoms. The PAW files are H, O and Si_GW. VASP's warning from BRMIX comes once, as a charged cell's run starts from neutral atoms' densities, and is harmless there. Where mixing didn't settle, a run went on by direct minimisation, and any error from FEXCP is that first try's.", "known_errors": "Against measurements, this study's HSE06 values (r²SCAN's at metals) were off on average by 0.32 eV (28.4%) in 55 shifts of atoms at interfaces or defects (with the right sign in 50 of the 51 of 0.3 eV or more), 0.33 eV (12.1%) in 16 shifts between layers (with the right sign in 16 of the 16 of 0.3 eV or more) and 0.42 eV (42% of a typical shift of 1 eV) in 38 lines counted from another element's or from a metal's Fermi level. Our marks are 25% with nine right signs in ten for each of the first two groups, and 0.5 eV for the third. By those, the first misses. Without GeO₂'s values, whose miss led us to change Ge's PAW file, the first group was 0.29 eV (26.6%) off, and the first misses. 49 more measured values have no calculated one. A measured peak's assignment to a bonding is itself often inferred, and some were measured on another shell, as Ga's and Ge's 3d. Of the shifts in the first two groups, Si's 36 were 0.20 eV (10.8%) off; O's 12 were 0.50 eV (32.1%) off. As a test of the frozen core, HSE06's shifts between gas molecules were set against all-electron ΔSCF in PySCF: Si 2p was, on average over 5 shifts, 0.26 eV (12%) too large; O 1s was, on average over 15 shifts, 0.02 eV (1%) off. In r²SCAN, a cell of twice the area moved six shifts in three clean stacks by up to 0.04 eV (4% of a shift of 1 eV), and a 4 × 4 mesh of k-points by up to 0.01. A shift between two layers includes this model's interface dipole. Its error can only be judged from the band offsets, which have the functional's own error too. Over this study's defects the size checks average 0.02, 0.03 and 0.07 eV at charges 0, ±1 and ±2 (about 9, 3 and 6% of the initial-state changes), though far-reaching forms have none. At ±3 and ±4, where few have one, the correction for the defect's images averages 0.4 eV (25%). No higher charge has one, so those are the least sure. ", "conventions": "A shift is positive where the binding energy is higher, and counts from a layer's mean line in the clean stack: Si 2p from that of the Si and O 1s from that of the amorphous SiO₂. A mean line is that of the layer's regular inner atoms, with their mean initial state and the mean screening of up to three of them. A shift's initial-state part is that of the core's Kohn–Sham level in the ground state, and its final-state part is the rest, which comes from how the hole is screened. Each binding energy is calculated as a difference from the same line in a gas, and put on an absolute scale by the measured Si 2p at 107.3 eV in SiH₄ (as given in Ozaki, arXiv:1607.05544, 2016) and O 1s at 539.9 eV in H₂O (as given in Huang, J. Chem. Theory Comput., 20, 7990, 2024). A shift uses no measured value. The valence edge of Si is its bulk's, at the layer's middle in the clean stack, in each functional's own bands, and a crystal's includes spin–orbit coupling. Its distance from this cell's last filled level is our DFT code's, with r²SCAN's for PBEsol. A measurement from the Fermi level is higher by that level's height over the edge. An IAO charge is an atom's charge in our DFT code's intrinsic atomic orbitals, in HSE06, without the hole. Atoms keep their numbers in the clean stack. A depth counts from the plane that divides two layers, which an interface's own atoms can lie on either side of. Both interfaces are squeezed Si(001) under SiO₂. Added atoms follow the last. A change is an atom's binding energy with the defect, less its own in the clean stack. Places in Å count from the defect's centre, with z across the layers. A size check is what a cell of twice the area, relaxed again, would add to a line's initial-state part, going by the potential at that atom in our DFT code's HSE06. The values don't include it.", "mean_lines_of_the_clean_stack": [{"line": "Si 2p", "layer": "Si", "inner_atoms": 72, "of_which_a_hole_counts_in_the_mean": 1, "shift_eV": "the zero", "Si 2p binding energy from the valence edge of Si, eV": {"HSE06": 99.18, "r²SCAN": 99.31, "PBEsol": 99.63}, "standard_deviation_of_their_initial_state_shifts_in_PBEsol_eV": 0.08, "slope_of_the_layer's_initial_state_shifts_along_z_in_PBEsol_eV_per_nm": -0.03, "part of the line that is screening by the other layers, in the continuum model, eV": 0.02}, {"line": "Si 2p", "layer": "amorphous SiO₂", "inner_atoms": 17, "of_which_a_hole_counts_in_the_mean": 3, "shift_eV": {"HSE06": 4.2, "r²SCAN": 4.31, "PBEsol": 3.92}, "Si 2p binding energy from the valence edge of Si, eV": {"HSE06": 103.37, "r²SCAN": 103.62, "PBEsol": 103.55}, "standard_deviation_of_their_initial_state_shifts_in_PBEsol_eV": 0.21, "slope_of_the_layer's_initial_state_shifts_along_z_in_PBEsol_eV_per_nm": 0.63, "part of the line that is screening by the other layers, in the continuum model, eV": -0.21}, {"line": "O 1s", "layer": "amorphous SiO₂", "inner_atoms": 28, "of_which_a_hole_counts_in_the_mean": 3, "shift_eV": "the zero", "O 1s binding energy from the valence edge of Si, eV": {"HSE06": 532.43, "r²SCAN": 532.74, "PBEsol": 532.91}, "standard_deviation_of_their_initial_state_shifts_in_PBEsol_eV": 0.15, "slope_of_the_layer's_initial_state_shifts_along_z_in_PBEsol_eV_per_nm": 0.63, "part of the line that is screening by the other layers, in the continuum model, eV": -0.21}], "the_same_atoms_in_the_clean_stack": [{"atom": "Si99", "place": "0.9 Å into the Si from interface 1", "bonds_angstrom": {"O190": 1.622, "O208": 1.631, "Si92": 2.329, "Si91": 2.34}, "iao_charge": 1.09, "Si 2p shift, eV": {"HSE06": 1.71, "r²SCAN": 1.76, "PBEsol": 1.55}, "parts_of_PBEsol's_shift_eV": {"initial_state": 0.86, "final_state": 0.69}}, {"atom": "Si98", "place": "0.9 Å into the Si from interface 1", "bonds_angstrom": {"O203": 1.623, "O208": 1.64, "Si95": 2.257, "Si90": 2.297}, "iao_charge": 1.06, "Si 2p shift, eV": {"HSE06": 1.38, "r²SCAN": 1.43, "PBEsol": 1.25}, "parts_of_PBEsol's_shift_eV": {"initial_state": 0.54, "final_state": 0.71}}, {"atom": "O200", "place": "1.8 Å into the amorphous SiO₂ from interface 1", "bonds_angstrom": {"Si117": 1.626, "Si105": 1.649}, "bond_angles_degrees": [133], "iao_charge": -0.91, "O 1s shift, eV": {"HSE06": -0.79, "r²SCAN": -0.8, "PBEsol": -0.81}, "parts_of_PBEsol's_shift_eV": {"initial_state": 0.05, "final_state": -0.86}}], "with_the_defect": [{"charge": "0", "net_spin_moment_mu_B": 0, "Fermi levels at which our DFT code's HSE06 has it lowest of the charges that stayed at the defect, in eV over the valence edge of Si where that layer comes nearest, in a gap of 0.95 eV": [0.0, 0.95], "place": "0.4 Å into the Si from interface 1", "new_bonds_angstrom": {"Si98–Si99": 2.54}, "atoms_with_a_hole": [{"atom": "Si99", "which": "1.4 Å from the defect's centre", "place": "0.9 Å into the Si from interface 1", "bonds_angstrom": {"O190": 1.653, "Si92": 2.348, "Si91": 2.357, "Si98": 2.538}, "iao_charge": 0.57, "Si 2p shift, eV": {"HSE06": 1.16, "r²SCAN": 1.16, "PBEsol": 1.04}, "parts_of_PBEsol's_shift_eV": {"initial_state": 0.81, "final_state": 0.23}, "change_eV": {"HSE06": -0.55, "r²SCAN": -0.6, "PBEsol": -0.52}, "parts_of_PBEsol's_change_eV": {"initial_state": -0.05, "final_state": -0.47}, "size_check_eV": 0.0}, {"atom": "Si98", "which": "1.3 Å from the defect's centre", "place": "0.9 Å into the Si from interface 1", "bonds_angstrom": {"O203": 1.655, "Si95": 2.277, "Si90": 2.309, "Si99": 2.538}, "iao_charge": 0.56, "Si 2p shift, eV": {"HSE06": 0.87, "r²SCAN": 0.88, "PBEsol": 0.77}, "parts_of_PBEsol's_shift_eV": {"initial_state": 0.53, "final_state": 0.24}, "change_eV": {"HSE06": -0.51, "r²SCAN": -0.55, "PBEsol": -0.48}, "parts_of_PBEsol's_change_eV": {"initial_state": -0.02, "final_state": -0.46}, "size_check_eV": -0.01}, {"atom": "O200", "which": "3.3 Å from the defect's centre", "place": "1.8 Å into the amorphous SiO₂ from interface 1", "bonds_angstrom": {"Si117": 1.628, "Si105": 1.653}, "bond_angles_degrees": [132], "iao_charge": -0.91, "O 1s shift, eV": {"HSE06": -0.75, "r²SCAN": -0.76, "PBEsol": -0.78}, "parts_of_PBEsol's_shift_eV": {"initial_state": 0.12, "final_state": -0.9}, "change_eV": {"HSE06": 0.04, "r²SCAN": 0.04, "PBEsol": 0.03}, "parts_of_PBEsol's_change_eV": {"initial_state": 0.07, "final_state": -0.04}, "size_check_eV": 0.01}], "near_atoms_angstrom": {"Si98": [0.98, -0.77, -0.51], "Si99": [-1.04, 0.77, -0.51], "O203": [1.77, -1.38, 0.81], "O190": [-1.77, 1.38, 0.85], "O108": [-0.67, -2.93, -0.12], "Si90": [0.0, -2.53, -1.63], "Si92": [-0.21, 2.48, -1.88], "Si95": [2.66, 0.17, -1.73], "O200": [1.65, 1.86, 2.15], "Si91": [-2.73, -0.2, -1.83], "Si84": [1.25, 1.28, -3.24], "Si105": [2.28, 2.89, 1.02], "Si81": [-1.46, -1.54, -3.21], "Si131": [-3.13, 1.95, 1.51], "Si123": [3.07, -2.08, 1.46], "Si100": [0.93, 3.97, -0.5], "Si103": [3.82, 1.53, -0.13]}, "PBEsol's initial-state changes of the near atoms' lines, with no hole, eV": {"Si98 2p": -0.02, "Si99 2p": -0.05, "O203 1s": 0.1, "O190 1s": 0.1, "O108 1s": 0.05, "Si90 2p": 0.09, "Si92 2p": 0.1, "Si95 2p": 0.1, "O200 1s": 0.07, "Si91 2p": 0.09, "Si84 2p": -0.06, "Si105 2p": -0.01, "Si81 2p": -0.06, "Si131 2p": 0.14, "Si123 2p": 0.13, "Si100 2p": -0.01, "Si103 2p": -0.05}}], "agreement_of_the_functionals_on_the_changes": {"margin": 0.1, "all methods": {"on_each_atom's_sign": {"agree": 2, "disagree": 0, "too_close_to_tell": 1}, "on_each_pair's_order": {"agree": 2, "disagree": 0, "too_close_to_tell": 1}}, "r²SCAN against HSE06": {"on_each_atom's_sign": {"agree": 2, "disagree": 0, "too_close_to_tell": 1}, "on_each_pair's_order": {"agree": 2, "disagree": 0, "too_close_to_tell": 1}, "mean_difference": -0.03, "mean_absolute_difference_as_percent_of_the_mean_size": 8.2, "mean_absolute_difference_in_changes_between_atoms_as_percent_of_their_mean_size": 8.5}, "PBEsol against HSE06": {"on_each_atom's_sign": {"agree": 2, "disagree": 0, "too_close_to_tell": 1}, "on_each_pair's_order": {"agree": 2, "disagree": 0, "too_close_to_tell": 1}, "mean_difference": 0.0167, "mean_absolute_difference_as_percent_of_the_mean_size": 6.4, "mean_absolute_difference_in_changes_between_atoms_as_percent_of_their_mean_size": 6.8}}, "median minutes for one hole on 32 CPUs, with each functional starting from the last one's orbitals": {"PBEsol": 2.1, "r²SCAN": 3.0, "HSE06": 10.7}, "run_times": ["single points of the ground state in VASP, in PBEsol, then r²SCAN, then HSE06, 2 runs (207 to 208 atoms): 1,067 to 1,296 s each on 32 vCPUs (AMD EPYC).", "single points with a core hole in VASP, in PBEsol, then r²SCAN, then HSE06, 13 runs (207 to 208 atoms): 708 to 1,244 s each on 32 vCPUs (AMD EPYC, Intel Xeon)."]}